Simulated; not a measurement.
{"formula": "K2Cr3O10", "space_group": "P2_1/c", "property": "relaxed structure and formation energy", "method": {"name": "r²SCAN", "program": "dft", "known_error": "On oxides and halides in our tests, it missed measured formation enthalpies by 0.07 eV per atom and volumes by 1% on average. Its competing phases and elements may have used any of our builds. Put on one zero, their energies agreed within 0.13 meV per atom in nine of ten, but about one magnetic run in fifty ended in another state."}, "notes": ["The hull is built from a list of measured and predicted phases of these elements, in the same method. Most of those were relaxed by a learned potential and then loosely by DFT, which in a few left the potential's cell as it was.", "In our tests the cohesive energies of 22 transition metals missed by 0.4 eV per atom on average, and a compound carries its elements' errors in proportion.", "A label such as K1 counts that element's sites, in the structure's order.", "The formation energy is relative to bcc K, antiferromagnetic bcc Cr and O₂ molecules.", "Our list of phases has no other structure of this formula, so none was compared.", "The gap in r²SCAN is typically 20 to 30% too narrow, by our tests."], "structure": {"cell": {"a": 7.405, "b": 17.621, "c": 9.599, "beta": 130.03}, "sites": [["K", "4e", 0.0155, 0.0928, 0.3773], ["K", "4e", 0.4227, 0.2014, 0.941], ["Cr", "4e", 0.0554, 0.7201, 0.5282], ["Cr", "4e", 0.2438, 0.5881, 0.8331], ["Cr", "4e", 0.4161, 0.5029, 0.6524], ["O", "4e", 0.0413, 0.6407, 0.6395], ["O", "4e", 0.0738, 0.6926, 0.3782], ["O", "4e", 0.1364, 0.5657, 0.9263], ["O", "4e", 0.1791, 0.2303, 0.5648], ["O", "4e", 0.1969, 0.5232, 0.4469], ["O", "4e", 0.3154, 0.5063, 0.7823], ["O", "4e", 0.2832, 0.7314, 0.1802], ["O", "4e", 0.3818, 0.0664, 0.7614], ["O", "4e", 0.4724, 0.6382, 0.9669], ["O", "4e", 0.4849, 0.5799, 0.3337]], "relaxed_in": "r²SCAN", "before_relaxation": {"source": "a measured one from the Crystallography Open Database", "space_group": "P2_1/c", "cell": {"a": 7.354, "b": 17.791, "c": 9.706, "beta": 129.21}, "sites": [["K", "4e", 0.0205, 0.0862, 0.3662], ["K", "4e", 0.3918, 0.1965, 0.9267], ["Cr", "4e", 0.0777, 0.7225, 0.5342], ["Cr", "4e", 0.2412, 0.5929, 0.8321], ["Cr", "4e", 0.4203, 0.5008, 0.662], ["O", "4e", 0.045, 0.645, 0.6433], ["O", "4e", 0.0847, 0.6921, 0.381], ["O", "4e", 0.1301, 0.5751, 0.9264], ["O", "4e", 0.1398, 0.2224, 0.5463], ["O", "4e", 0.2155, 0.5238, 0.4583], ["O", "4e", 0.2999, 0.5083, 0.7816], ["O", "4e", 0.3213, 0.7364, 0.1834], ["O", "4e", 0.3647, 0.0585, 0.7432], ["O", "4e", 0.4766, 0.6403, 0.9627], ["O", "4e", 0.4967, 0.583, 0.3291]]}}, "values": {"formation_energy_eV_per_atom": -1.926, "energy_above_hull_meV_per_atom": 17, "cohesive_energy_eV_per_atom": 4.63, "band_gap_eV": 2.27, "gap_is_direct": true, "least_direct_gap_eV": 2.27, "density_g_per_cm3": 2.73, "volume_Å3_per_atom": 15.98, "magnetic_order": "none", "dimensions_of_bonding": 3, "is_polar": false, "nearest_neighbours_Å": {"Cr–O": 1.58, "K–O": 2.71}, "neighbours": {"K1": "10 O at 2.71 to 3.38 Å [1 more O at 3.64 Å]", "K2": "10 O at 2.80 to 3.45 Å [1 more O at 3.88 Å]", "Cr1 and Cr3": "4 O (3 at 1.59 to 1.61 and 1 at 1.80 to 1.82 Å) [CrO₄ tetrahedron, uneven bonds]", "Cr2": "4 O (2 at 1.58, 1 at 1.71 and 1 at 1.73 Å) [CrO₄ tetrahedron]", "O1 and O6": "2 Cr at 1.71 to 1.82 Å (124 to 136° apart) and 1 K at 3.18 to 3.38 Å", "O2": "1 Cr at 1.61 Å and 3 K (1 at 2.73, 1 at 2.93 and 1 at 3.45 Å)", "O3, O8, O9 and O10": "1 Cr at 1.58 to 1.61 Å and 2 K at 2.79 to 3.16 Å", "O4 and O7": "1 Cr at 1.59 to 1.61 Å and 3 K at 2.79 to 3.28 Å", "O5": "1 Cr at 1.59 Å and 1 K at 2.71 Å"}, "shortest_distances_of_other_pairs_Å": {"Cr–Cr": 3.12, "K–Cr": 3.55}, "lowest_mixture_of_other_formulas": [{"formula": "K2Cr2O7", "space_group": "C2/c", "share_of_atoms": 0.55, "formation_energy_eV_per_atom": -2.031, "structure_is_from": "the Materials Project"}, {"formula": "KCr3O8", "space_group": "C2/m", "share_of_atoms": 0.4, "formation_energy_eV_per_atom": -2.062, "structure_is_from": "the Materials Project"}, {"formula": "O2", "space_group": "C2/m", "share_of_atoms": 0.05, "formation_energy_eV_per_atom": -0.028, "structure_is_from": "the Materials Project"}], "energy_above_that_mixture_meV_per_atom": 17}, "measured": ["Measured at an unlisted temperature: a = 7.354 Å, b = 17.791 Å, c = 9.706 Å and β = 129.21° (Blum et al., Acta Crystallographica B, 1979; COD 1008040). The relaxed volume is 2.5% smaller. In the measured cell, the relaxed fractional coordinates put every atom within 0.28 Å of its measured place.", "Measured: volume 15.84 Å³/atom (diffraction).", "Measured: volume 16.40 Å³/atom (diffraction)."], "notes_on_the_results": {"notes": ["DFT reaches this structure both by itself and after a learned potential has taken the relaxation's first steps. No distortion of lower symmetry was looked for, except any that an order of spins or orbitals brings, so the crystal may be unstable against one.", "Through their 4 O, Cr1 and Cr3 each share a corner with 1 Cr (Cr–O–Cr 124 to 136°). Through its 4 O, Cr2 shares corners with 2 Cr (Cr–O–Cr 124 to 136°). That count leaves out K.", "The relaxed crystal is itself among the listed phases, one from the Materials Project, and the Materials Project or the COD lists a sample in its space group.", "No moments survive from a start with parallel spins.", "The band gap is direct, at a point near k = (0.14, 0.04, 0.25). The valence bands are as high at the zone-boundary point k = (0.5, 0, 0), to within 0.01 eV. Here k is in the reciprocal axes of the conventional cell."]}, "run_times": {"relaxation_and_ground_state": ["The learned potential PET-OMat, first guess at the structure, which DFT may not use (60 atoms): 20 s on 4 vCPUs (Intel Xeon).", "r²SCAN single point, 3 runs (60 atoms): from 28 s (12 k-points, spin-polarised) to 30 s (48 k-points) on 16 vCPUs, summing to 88 s.", "r²SCAN relaxation, 2 runs (60 atoms, 9 steps): 36 s (8 k-points) and 49 s (12 k-points) on 16 vCPUs (AMD EPYC).", "r²SCAN single point with band energies, 3 runs (60 atoms, 12 k-points): from 28 s (bands at 37 k-points) to 55 s (bands at 70 k-points) on 16 vCPUs (AMD EPYC), summing to 2.0 min.", "Together these used 79 vCPU-minutes."]}}